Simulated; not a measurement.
{"subject": "Segregation of Cu to the coincidence interface of Mo(110) with β-Si3N4(0001)", "series": ["Guests at the coincidence interface of Mo(110) with β-Si3N4(0001), in which the guest changes", "Cu at the interfaces of Mo (bcc), in which the other material or the faces that meet changes"], "method": "Plane-wave PAW r²SCAN, at a cutoff of 510 eV, with no spin–orbit coupling, zero-point energy or entropy. The periodic cell has 202 sites and one guest for every 1.05 nm² of the interface, 7.7 Å from its images. Its size is fixed, and its second interface, whose atoms are held, is 13.0 Å away across the Mo. The learned potential PET-MAD proposed forms at the interface from 45 starts. r²SCAN relaxed 7 of those forms, mostly the likeliest to be lowest. The perfect crystal, in a cell of 128 sites, was searched likewise. The starts had the guest both on sites and in holes, and an atom that it replaces goes to the perfect crystal. A guest beside a vacancy wasn't tried, and a large one may lie lower there. Nor was it tried on the sites of the Si3N4 or inside that, where it may lie lower. Relaxations ran to 0.015 eV/Å, looser than the program's default, on 3 k-points with a Gaussian smearing of 0.25 eV. Each energy is a single point on 24 k-points, at a smearing of 0.15 eV, with a search for lower electronic states, extrapolated to no smearing. In those the program solves a few k-points and interpolates to the rest, which isn't its default, and the search's trials take a coarser mesh. The other cells' meshes are about as dense. The other methods are such single points on r²SCAN's lowest structures, scaled to their own volume of Mo: PBEsol (480 eV, lengths × 0.9932) and RPBE (480 eV, lengths × 1.008). Neighbours are an element's atoms up to 1.25 times as far as its nearest. A segregation energy is a form's energy less that of the guest's lowest form in the perfect crystal, so a negative one means that the interface binds it. Whether the guest would dissolve or precipitate isn't tested.", "known_errors": "In our tests on 6 cases at interfaces, twice the area moved the lowest segregation energy by 0.04 eV on average (8% of the mean size, and at most 0.11 eV), and the change in the work of separation by 0.07 eV on average (8% of the mean size, and at most 0.18 eV). Harder searches on other potentials found a form over 0.05 eV lower, in the bulk or at the interface, in none of 20 random cases, and on the faces in 4 of 20. None of those tests had a compound wire or SiO2. ", "lab_check": "Too few measurements could be compared to pass or fail our segregation energies at interfaces. Against the only one, a loosely measured enthalpy at Al's interface with Al₂O₃, r²SCAN bound the guest too weakly, by 57% of the measured size.", "clean_interface": {"method": "r²SCAN", "surface_cells_of_wire_and_partner": [15, 2], "angle_between_their_shortest_lattice_vectors_deg": 19.5, "wire_strain_percent": 0, "partner_principal_strains_percent": [3.6, 1.5], "wire_thickness_A": 13.0, "partner_thickness_A": 12.1, "wire_atoms_in_a_full_layer": 15, "wire_atoms_added_at_the_interface": 0, "wires_outer_layers": [{"atoms": 15, "spacing_from_the_partners_first_layer_A": 1.93}], "pairs_across_the_interface": {"Mo-N": {"shortest_A": 2.11, "within_2.7_A": {"pairs_per_nm2": 15.2, "mean_A": 2.3}}, "Mo-Si": {"shortest_A": 2.39, "within_3.18_A": {"pairs_per_nm2": 18.0, "mean_A": 2.68}}}, "work_of_separation_J_m2": 3.3, "parted_face": "The faces keep the interface's own arrangement or number of atoms, so they aren't both perfect.", "work_of_adhesion_against_a_perfect_face_J_m2": 3.16, "work_of_parting_one_layer_within_the_wire_J_m2": 5.85, "found_by": "learned potentials' searches over translations and the number of the wire's atoms, with the lowest forms relaxed in r²SCAN. The orientation and termination were chosen, and the interface was kept sharp."}, "in_the_perfect_crystal": [{"form": "in place of Mo", "r²SCAN": {"site_without_the_guest": {"neighbours": "14 Mo at a mean 2.91 Å", "Voronoi_volume_A3": 15.6}, "guest_to_neighbours_A": {"Mo": [2.74, 2.75, 2.75, 2.75, 2.75, 2.75, 2.75, 2.75, 3.1, 3.1, 3.1, 3.1, 3.1, 3.1]}, "guest_Voronoi_volume_A3": 15.7, "largest_move_of_the_host_A": 0.05, "guest_Bader_charge_e": -0.35, "guest_Hirshfeld_moment_muB": 0.0}, "PBEsol": {"guest_Hirshfeld_moment_muB": 0.0}, "RPBE": {"guest_Hirshfeld_moment_muB": 0.0}}], "at_the_interface": [{"form": "in place of Mo, 1.2 Å from the plane", "such_places_per_nm2": 0.95, "r²SCAN": {"site_without_the_guest": {"neighbours": "1 Si at a mean 2.48 Å, 9 Mo at a mean 2.79 Å and 5 N at a mean 3.40 Å", "Voronoi_volume_A3": 15.3}, "guest_to_neighbours_A": {"Si": [2.31], "Mo": [2.6, 2.64, 2.67, 2.74, 2.74, 2.82, 2.94, 3.05, 3.08, 3.1], "N": [3.15, 3.17, 3.34, 3.39, 3.51]}, "guest_Voronoi_volume_A3": 15.2, "largest_move_of_the_host_A": 0.12, "guest_Bader_charge_e": -0.53, "guest_Hirshfeld_moment_muB": 0.0, "segregation_energy_eV": -1.29}, "PBEsol": {"guest_Hirshfeld_moment_muB": 0.0}, "RPBE": {"guest_Hirshfeld_moment_muB": 0.0}}, {"form": "in place of Mo, 1.1 Å from the plane", "such_places_per_nm2": 0.95, "r²SCAN": {"site_without_the_guest": {"neighbours": "1 Si at a mean 2.39 Å, 1 N at a mean 2.48 Å and 10 Mo at a mean 2.86 Å", "Voronoi_volume_A3": 15.3}, "guest_to_neighbours_A": {"Si": [2.28], "Mo": [2.55, 2.65, 2.69, 2.71, 2.8, 2.84, 2.86, 2.95, 3.02], "N": [2.82]}, "guest_Voronoi_volume_A3": 15.2, "largest_move_of_the_host_A": 0.26, "guest_Bader_charge_e": -0.47, "guest_Hirshfeld_moment_muB": 0.0, "segregation_energy_eV": -0.99}}, {"form": "in place of Mo, 1.1 Å from the plane", "such_places_per_nm2": 0.95, "r²SCAN": {"site_without_the_guest": {"neighbours": "1 N at a mean 2.26 Å, 10 Mo at a mean 2.86 Å and 3 Si at a mean 2.80 Å", "Voronoi_volume_A3": 14.6}, "guest_to_neighbours_A": {"N": [2.2], "Mo": [2.59, 2.63, 2.78, 2.84, 2.86, 2.89, 2.97, 2.99, 3.03, 3.2], "Si": [2.68, 2.72, 2.9]}, "guest_Voronoi_volume_A3": 14.6, "largest_move_of_the_host_A": 0.1, "guest_Bader_charge_e": -0.17, "guest_Hirshfeld_moment_muB": 0.0, "segregation_energy_eV": -0.9}}, {"form": "in place of Mo, 0.9 Å from the plane", "such_places_per_nm2": 0.95, "r²SCAN": {"site_without_the_guest": {"neighbours": "2 N at a mean 2.40 Å, 2 Si at a mean 2.63 Å and 10 Mo at a mean 2.96 Å", "Voronoi_volume_A3": 14.8}, "guest_off_that_site_A": 0.33, "guest_to_neighbours_A": {"N": [2.4, 2.97], "Si": [2.5, 2.83], "Mo": [2.51, 2.62, 2.85, 2.86, 2.9, 2.9, 2.91, 2.98, 2.99]}, "guest_Voronoi_volume_A3": 14.7, "largest_move_of_the_host_A": 0.52, "guest_Bader_charge_e": -0.22, "guest_Hirshfeld_moment_muB": 0.0, "segregation_energy_eV": -0.79}}, {"form": "in place of Mo, 0.9 Å from the plane (the roomiest site)", "such_places_per_nm2": 0.95, "r²SCAN": {"site_without_the_guest": {"neighbours": "9 Mo at a mean 2.86 Å, 1 N at a mean 2.64 Å and 4 Si at a mean 3.57 Å", "Voronoi_volume_A3": 16.9}, "guest_to_neighbours_A": {"Mo": [2.58, 2.64, 2.66, 2.72, 2.75, 2.9, 2.97, 2.99, 3.05], "N": [3.06, 3.55, 3.68], "Si": [3.25, 3.88, 3.97, 4.02]}, "guest_Voronoi_volume_A3": 17.5, "largest_move_of_the_host_A": 0.24, "guest_Bader_charge_e": -0.28, "guest_Hirshfeld_moment_muB": 0.0, "segregation_energy_eV": -0.76}}, {"form": "interstitial, 1.0 Å from the plane, towards the Si3N4", "such_places_per_nm2": 0.95, "r²SCAN": {"nearest_site_of_the_clean_cell_A": 2.06, "guest_to_neighbours_A": {"N": [2.17, 2.37, 2.71], "Si": [2.5, 2.62, 2.69, 2.95], "Mo": [2.52, 2.72, 2.72]}, "guest_Voronoi_volume_A3": 14.7, "largest_move_of_the_host_A": 0.19, "guest_Bader_charge_e": 0.18, "guest_Hirshfeld_moment_muB": 0.0, "segregation_energy_eV": -0.43}}, {"form": "in place of Mo, 0.8 Å from the plane (the tightest site)", "such_places_per_nm2": 0.95, "r²SCAN": {"site_without_the_guest": {"neighbours": "2 N at a mean 2.15 Å, 2 Si at a mean 2.77 Å and 9 Mo at a mean 2.90 Å", "Voronoi_volume_A3": 13.9}, "guest_off_that_site_A": 0.4, "guest_to_neighbours_A": {"N": [2.12], "Si": [2.54], "Mo": [2.61, 2.65, 2.73, 2.74, 2.76, 2.77, 2.98, 3.0, 3.07]}, "guest_Voronoi_volume_A3": 14.3, "largest_move_of_the_host_A": 0.52, "guest_Bader_charge_e": -0.1, "guest_Hirshfeld_moment_muB": 0.0, "segregation_energy_eV": 0.12}}], "lowest_form": {"segregation_energy_eV": {"r²SCAN": -1.29, "PBEsol": -1.21, "RPBE": -1.13}, "agreement": "The methods agree on the sign. In r²SCAN, PBEsol and RPBE the interface binds the guest. They span 0.16 eV, or 12% of the largest."}, "cohesion": {"method": "The cell is parted between its two materials by 13 Å of vacuum, with a dipole correction, and relaxed. The change in the work of separation is the guest's energy on the faces less that in its lowest form at the interface (Rice and Wang's measure), so a positive one strengthens it and a negative one embrittles it. This is ideal brittle parting, with no plasticity, and it matters only as far as the guest gathers there. r²SCAN relaxed 4 of the potential's forms on the faces. The two materials stay joined at the cell's second interface.", "lab_check": "This sort missed its lab check, of the sign of a guest's effect on adhesion. With the guest in the lowest form that counted on either face, r²SCAN (in some cases r²SCAN+rVV10) had the right sign in 12 of 13 cases where it lowers a measured adhesion, and in 6 of 11 where it raises one (3 of 11 before we found values on oxides' faces unsound, and stopped counting them). With the guest kept on the wire's face those were 9 of 13 and 9 of 11. Most of the measurements are loose, and a bare face can be far more reactive than a real one.", "doubts": ["Some of these results are doubtful; see the notes after them."], "with_the_guest_on_the_face_of_the_wire": {"form": "in place of Mo, in the outermost plane of the face of Mo", "r²SCAN": {"site_without_the_guest": {"neighbours": "10 Mo at a mean 2.87 Å"}, "guest_to_neighbours_A": {"Mo": [2.65, 2.65, 2.78, 2.79, 2.79, 2.79, 3.01, 3.01, 3.11, 3.11]}, "largest_move_of_the_host_A": 0.07, "guest_Bader_charge_e": -0.44, "guest_Hirshfeld_moment_muB": 0.0, "change_in_work_function_eV": -0.03, "segregation_energy_eV": -0.87}, "PBEsol": {"guest_Hirshfeld_moment_muB": 0.0}, "RPBE": {"guest_Hirshfeld_moment_muB": 0.0}, "change_in_work_of_separation_eV_per_guest": {"r²SCAN": 0.42, "PBEsol": 0.37, "RPBE": 0.26}}, "with_the_guest_on_the_face_of_the_other_material": {"form": "added, in the outermost plane of the face of Si3N4", "r²SCAN": {"guest_to_neighbours_A": {"N": [1.91, 2.32, 2.36], "Si": [2.31, 2.87]}, "largest_move_of_the_host_A": 0.54, "guest_Bader_charge_e": 0.57, "guest_Hirshfeld_moment_muB": 0.32, "change_in_work_function_eV": -0.4}, "PBEsol": {"guest_Hirshfeld_moment_muB": 0.29}, "RPBE": {"guest_Hirshfeld_moment_muB": 0.3}}, "notes_on_the_results": {"doubts": ["In r²SCAN, on the faces, the final single point has forces of up to 0.32 eV/Å, so the form may lie somewhat lower.", "So its faces are metastable, and the value of a guest that disturbs them is unsure by up to about 0.9 eV.", "The bare Si3N4 is rough and soft. "]}}, "structure": {"about": "The lowest form at the interface, relaxed in r²SCAN, in Å, from the guest outwards. The interface is normal to z.", "cell": [[0.0, 7.718, 0.0], [-13.643, 0.0, 0.0], [-1.589, -1.195, 25.086]], "atoms": "Cu 0.00 0.00 0.00; Si 0.57 0.96 2.02; Mo 1.00 1.21 -2.07; Mo -0.86 -1.43 -2.05; Mo -2.67 -0.08 0.09; Mo 2.72 -0.24 0.24; Mo -0.91 2.58 0.18; Mo 0.98 -2.63 0.24; Mo -1.73 1.16 -2.07; Mo 1.81 -1.39 -2.02; Mo -1.70 -2.57 0.22; Mo 1.84 2.49 0.21; N -2.10 -1.20 2.02; N 2.31 1.10 1.87; N 0.02 2.61 2.07; N 2.31 -1.83 1.67; N 0.09 0.21 3.50; Si -1.01 -1.15 3.40; N 0.09 -2.54 3.28; Mo -3.55 2.32 0.13; Mo 0.02 3.74 -2.03; Mo 0.05 -0.10 -4.30; Mo -3.58 -1.38 -2.09; Mo 3.66 1.20 -2.05; Si 1.84 -2.27 3.35; Si -3.83 -0.94 2.15; Mo 3.67 -2.69 0.12; Si 4.02 0.82 2.14; Si -0.55 3.54 3.42; Mo -0.86 2.48 -4.28; Mo -2.67 3.75 -2.07; Mo -2.67 -0.11 -4.30; Si 0.66 1.12 4.89; Mo 2.76 3.77 -2.03; Mo -4.50 1.17 -2.09; Mo 2.77 -0.11 -4.30; Mo 0.95 -2.68 -4.29; Mo -4.43 -2.68 -0.03; Mo 4.56 -1.35 -2.08; Mo 1.86 2.47 -4.28; Mo -1.78 -2.68 -4.29; Mo 4.78 2.45 0.07; Si 3.41 3.62 2.04; N -1.92 -1.11 4.91; Mo -5.44 -0.17 0.17; Mo 5.46 -0.16 0.15; N -4.45 2.45 2.08; N -4.21 -0.06 3.58; N 2.43 1.35 4.82; Si -3.33 -3.93 2.14; N 2.37 -1.45 4.84; N -0.07 2.73 4.90; N -4.46 -2.58 2.23; N 4.56 -0.07 3.52; N 4.68 2.47 2.36; N -2.31 -3.99 3.55; N 2.67 -3.80 3.55; Si 3.48 -0.08 4.88; Mo -3.59 2.45 -4.29; Si -4.91 1.54 3.47; Mo 3.66 -2.67 -4.29; Si -3.68 -0.93 4.99; N 0.16 0.30 6.35; Si -0.90 -1.10 6.33; Si 3.15 2.96 4.93; Mo 0.95 1.18 -6.52; Mo -6.23 2.51 0.17; Mo -0.87 -1.39 -6.54; Mo 4.58 2.46 -4.29; Mo -4.50 -2.68 -4.31; N 0.14 -2.52 6.30; Mo -6.33 -1.38 -2.10; Mo 6.43 1.15 -2.05; Mo -1.78 1.16 -6.52; Mo -5.42 3.71 -2.07; Mo 6.36 -2.65 0.03; Mo -5.42 -0.12 -4.32; Mo 1.85 -1.40 -6.53; Mo 5.49 -0.11 -4.31; Mo 5.50 3.75 -2.10; Si 1.90 -2.32 6.30; N -4.41 2.37 4.94; N -4.39 -2.54 4.97; Si -6.19 -2.85 2.13; Si 6.30 -0.31 3.40; Si -3.34 -3.96 4.97; N -6.84 -1.12 1.89; Si 5.91 2.67 3.58; Mo 0.03 3.74 -6.51; N 4.91 2.76 5.01; Mo 3.67 1.18 -6.53; Si -0.57 -4.14 6.34; N -6.66 1.31 3.41; Mo -3.62 -1.41 -6.54; N -4.15 -0.06 6.42; N 4.47 -0.12 6.33; N -2.34 -3.97 6.40; Si 0.68 1.14 7.80; N 2.66 -3.92 6.38; Mo -2.70 3.74 -6.51; Mo 2.76 3.75 -6.53; Mo -4.51 1.14 -6.53; Mo -6.34 2.45 -4.31; N -1.88 -1.07 7.79; Mo 4.58 -1.40 -6.54; Mo 6.40 -2.69 -4.31; Si -4.92 1.53 6.38; N -0.08 2.73 7.78; N 2.43 -1.50 7.76; N 2.44 1.34 7.79; Si -6.15 -2.73 4.99; N -6.75 -3.60 3.59; Si 3.49 -0.09 7.78; N -6.89 -1.13 4.89; Si -3.65 -0.90 7.86; Mo 0.03 -0.08 -8.75; Si 6.24 -0.26 6.32; Si 3.15 2.95 7.84; Mo -0.87 2.45 -8.71; Si 5.92 2.77 6.42; Mo 2.76 -0.08 -8.77; Mo 0.92 -2.68 -8.75; Mo -6.33 -1.42 -6.53; Mo 6.39 1.15 -6.54; Mo -2.68 -0.12 -8.83; N 0.20 0.29 9.25; Mo -1.77 -2.63 -8.71; N -4.39 2.38 7.82; Mo -5.43 3.73 -6.53; Mo 1.85 2.49 -8.76; Mo 5.49 3.73 -6.54; N -6.68 1.35 6.36; Si -0.89 -1.10 9.23; N -4.37 -2.50 7.88; Si -3.32 -3.93 7.86; N 0.16 -2.53 9.24; N 4.92 2.82 7.85; Si 1.92 -2.34 9.21; Mo -3.58 2.40 -8.69; Mo 3.66 -2.70 -8.76; N -6.66 -3.54 6.43; Si -0.56 -4.14 9.23; N -4.14 -0.04 9.29; Mo -4.52 -2.69 -8.75; Mo 4.56 2.45 -8.83; N 4.49 -0.08 9.20; Mo 5.47 -0.13 -8.73; Si -6.13 -2.68 7.85; N -2.32 -3.93 9.29; Mo -5.42 -0.17 -8.85; N 2.64 -3.94 9.29; N -6.89 -1.09 7.77; Si -4.89 1.56 9.27; Si 0.71 1.09 10.74; N -1.91 -1.07 10.66; N -0.04 2.67 10.63; N 2.50 -1.50 10.63; Mo 1.77 -1.35 -10.84; Mo 0.92 1.38 -10.97; N 2.46 1.32 10.78; Mo -0.95 -1.44 -11.06; Mo 6.39 -2.72 -8.79; Si 3.53 -0.07 10.68; Mo -1.71 1.12 -11.07; Si 5.93 2.83 9.27; Si -3.68 -0.88 10.78; N -6.66 1.41 9.28; Mo -0.02 3.80 -10.95; Si 3.14 2.95 10.79; Mo 7.29 2.39 -8.75; Mo -2.70 3.74 -10.70; Mo 3.57 1.13 -11.05; N -4.33 2.44 10.66; Si -7.38 -0.21 9.19; Mo -3.70 -1.65 -11.14; Mo 4.63 -1.46 -10.90; Si -3.27 -3.90 10.80; Mo -4.42 1.17 -11.03; N -6.64 -3.49 9.31; N -4.36 -2.50 10.89; Mo 2.75 3.84 -11.03; N 4.91 2.88 10.68; N 0.27 0.14 12.14; Si -0.90 -1.18 12.06; N 0.21 -2.56 12.00; Si 1.94 -2.28 12.07; Mo -5.50 3.52 -10.77; N -6.80 -1.02 10.60; Si -6.12 -2.62 10.75; Mo 6.23 1.05 -11.04; Si -0.45 -4.19 12.07; N 4.62 0.00 11.99; Mo 5.47 3.80 -11.02; N -4.27 0.01 12.15; N -2.18 -3.90 12.18; Si -4.81 1.69 12.15; N 2.61 -4.00 12.30; Mo 7.32 -1.40 -11.02; Si 5.88 2.97 12.11; N -6.61 1.50 12.16; Si -7.33 -0.15 11.99; N -6.77 -3.31 12.20"}, "run_times": ["relaxations with the learned potential PET-MAD, which propose the guest's sites, 3 runs (128 to 202 atoms): 79 to 274 s each on 16 vCPUs (AMD EPYC, Intel Xeon).", "r²SCAN relaxation, 15 runs (128 to 203 atoms): 151 to 651 s each on 8 vCPUs (AMD EPYC, Intel Xeon).", "r²SCAN single point, with a search for lower electronic states, in the DFT code, 4 runs (128 to 203 atoms): 35 to 109 s each on one H200.", "r²SCAN single point, with a search for lower electronic states, in the DFT code, 8 runs (128 to 203 atoms): 695 to 1,240 s each on 16 vCPUs (AMD EPYC, Intel Xeon).", "PBEsol stresses of the perfect crystal, for its lattice, in the DFT code (1 atoms): 5 s on 16 vCPUs (AMD EPYC).", "PBEsol single point, with a search for lower electronic states, in the DFT code, 2 runs (128 atoms): 269 to 279 s each on 16 vCPUs (AMD EPYC).", "RPBE stresses of the perfect crystal, for its lattice, in the DFT code (1 atoms): 4 s on 16 vCPUs (AMD EPYC).", "RPBE single point, with a search for lower electronic states, in the DFT code, 2 runs (128 atoms): 164 to 372 s each on 16 vCPUs (AMD EPYC).", "r²SCAN single point, with a search for lower electronic states, in the DFT code (202 atoms): 48 s on one H100.", "PBEsol single point, with a search for lower electronic states, in the DFT code, 3 runs (202 to 203 atoms): 24 to 53 s each on one H200.", "PBEsol single point, with a search for lower electronic states, in the DFT code, 2 runs (202 atoms): 24 to 33 s each on one H100.", "RPBE single point, with a search for lower electronic states, in the DFT code, 5 runs (202 to 203 atoms): 24 to 51 s each on one H200.", "r²SCAN relaxation, 4 runs (202 to 203 atoms): 15 to 26 s each on one H200.", "r²SCAN relaxation, 2 runs (203 atoms): 622 to 1,127 s each on 16 vCPUs (Intel Xeon)."]}